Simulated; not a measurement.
{"formula": "TlCe2Se6", "space_group": "Immm", "property": "band gap", "method": {"name": "HSE06, without phonons or spin–orbit coupling", "program": "dft", "known_error": "In our tests HSE06 left no gap in two magnets that are measured to have one of about 1 eV or more."}, "notes": ["The calculation keeps the crystal's symmetry, so it could miss a gap that needs orbitals or charges to order, or atoms to pair.", "The remaining notes are on the crystal's structure and ground state.", "r²SCAN leaves the 4f electron of trivalent Ce at the Fermi level, which can make an insulator a metal. A partly filled 4f shell has several states in r²SCAN, and a calculation can end in one that is up to 0.1 eV per atom above the lowest.", "r²SCAN+rVV10 can give a metal moments that are too large, or that the real one lacks, and can choose the wrong order."], "caution": "Some of these results are doubtful; see the notes after them.", "values": {"band_gap_eV": 0.0, "sizes_of_the_largest_moments_within_atomic_spheres_μB": {"Ce": 0.81, "Se": 0.11}}, "structure": {"cell": {"a": 4.186, "b": 5.72, "c": 21.262}, "sites": [["Tl", "2a", 0, 0, 0], ["Ce", "4j", 0.5, 0, 0.317], ["Se", "4i", 0, 0, 0.2207], ["Se", "8l", 0, 0.206, 0.4022]], "relaxed_in": "r²SCAN+rVV10", "starting_structure": "a calculated one, made by putting other elements into a structure from the Materials Project or the Crystallography Open Database and relaxing it with the learned potential PET-OMat"}, "ground_state": {"method": "r²SCAN+rVV10", "program": "dft", "energy_above_hull_meV_per_atom": 0, "band_gap_eV": 0.0, "band_gap_with_spin_orbit_eV": 0.0, "magnetic_order": "ferromagnetic", "kind_of_order_is_decided_in_this_method": false}, "notes_on_the_results": {"notes": ["It isn't counted as a half-metal in HSE06: the minority spin has a gap of 1.43 eV, but the Fermi level lies at or beyond its lower edge.", "HSE06's run for the gap ends with other moments than the ground state's: the net moment per formula unit goes from 1.00 to 1.35 μB.", "The remaining notes are on the crystal's structure and ground state.", "The magnetic order is undecided, since the lowest states are too close to rank with confidence."]}, "run_times": {"this_property": ["HSE06 single point with band energies, 2 runs (9 atoms, 64 k-points, bands at 7 k-points, spin-polarised): 9.8 to 17 min each on 16 vCPUs.", "PBEsol+U single point, 2 runs (9 atoms, 15 k-points, spin-polarised): 10 to 15 s each on 4 vCPUs (AMD EPYC).", "PBEsol+U search for the lowest filling of the orbitals (9 atoms, 15 k-points, spin-polarised, light settings): 13 s on 4 vCPUs (AMD EPYC).", "Together these used 7.3 vCPU-hours."]}}